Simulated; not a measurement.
{"formula": "C2H6KO6P", "space_group": "P2_1/c", "property": "band gap", "method": {"name": "HSE06, without phonons or spin–orbit coupling, but for the values that name the coupling", "program": "dft"}, "notes": ["HSE06's band edges were sought on its k-mesh, at points where the ground state's bands lie at or near their edges, and where its own levels pointed to a narrower gap. So a place that symmetry doesn't fix is usually taken from those bands, and is only rough.", "Coordinates of k are in the reciprocal axes of the conventional cell."], "caution": "The crystal's structure or ground state is in some doubt; see the notes after the results.", "values": {"band_gap_eV": 7.0, "gap_type": "indirect", "valence_top_at": "near k = (0.09, 0, −0.48)", "conduction_bottom_at": "near k = (0, 0.4, 0)", "least_direct_gap_eV": 7.05, "least_direct_gap_at": "near k = (0, 0.28, 0)", "band_gap_with_spin_orbit_eV": 7.0}, "structure": {"cell": {"a": 6.935, "b": 5.958, "c": 15.98, "beta": 98.28}, "sites": [["K", "4e", 0.1695, 0.1168, 0.3289], ["H", "4e", 0.0171, 0.2061, 0.1212], ["H", "4e", 0.1516, 0.732, 0.0521], ["H", "4e", 0.2005, 0.0359, 0.9436], ["H", "4e", 0.304, 0.6471, 0.3937], ["H", "4e", 0.4108, 0.7261, 0.0546], ["H", "4e", 0.4964, 0.7266, 0.7788], ["C", "4e", 0.2892, 0.6716, 0.0864], ["C", "4e", 0.3128, 0.7507, 0.1761], ["P", "4e", 0.288, 0.1352, 0.5836], ["O", "4e", 0.1339, 0.1981, 0.6443], ["O", "4e", 0.1751, 0.6971, 0.7119], ["O", "4e", 0.1784, 0.575, 0.3976], ["O", "4e", 0.2255, 0.213, 0.4948], ["O", "4e", 0.4874, 0.2104, 0.6264], ["O", "4e", 0.4938, 0.7489, 0.2147]], "relaxed_in": "r²SCAN+rVV10", "starting_structure": "a measured one from the Crystallography Open Database"}, "ground_state": {"method": "r²SCAN+rVV10", "program": "dft", "energy_above_hull_meV_per_atom": 98, "band_gap_eV": 5.68, "magnetic_order": "none"}, "notes_on_the_results": {"notes": ["Spin–orbit coupling doesn't change the gap in r²SCAN on this structure, and so is taken not to change HSE06's.", "The remaining notes are on the crystal's structure and ground state.", "Its volume ends 5% smaller than in the measured structure from which it began."], "on_the_method": {"known_error": "In our tests on 19 crystals other than halides to which it gave over 6 eV, HSE06 missed the measured gap, mostly an edge of absorption, by 0.65 eV on average, and was usually too narrow."}}, "run_times": {"this_property": ["HSE06 single point with band energies (64 atoms, 8 k-points, bands at 7 k-points): 36 s on 16 vCPUs (AMD EPYC).", "r²SCAN single point, 2 runs (64 atoms): 11 s (18 k-points) and 21 s (60 k-points) on 16 vCPUs (AMD EPYC).", "r²SCAN single point with band energies, 3 runs (64 atoms, 18 k-points): from 10 s (bands at 8 k-points) to 21 s (bands at 41 k-points) on 16 vCPUs (AMD EPYC), summing to 46 s.", "r²SCAN+SOC single point with band energies (64 atoms, 18 k-points, with a search for the band edges over many further k-points): 35 s on 16 vCPUs (AMD EPYC).", "Together these used 40 vCPU-minutes.", "Of these, the runs added for a study of the band edges with spin–orbit coupling (methods run: r²SCAN, r²SCAN+SOC) used 30 vCPU-minutes.", "A calculation may also rest on runs that weren't added for it."]}}